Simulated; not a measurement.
{"formula": "WO3", "space_group": "Pm-3m", "property": "large polarons", "method": {"name": "r²SCAN, by Fröhlich's model and Feynman's solution of it, from the band masses, the Born charges and the vibrations at Γ", "program": "dft", "known_error": "In our tests on six simple semiconductors and halides, the electrons' coupling lay within 20% of the value that follows from measurements in five (listed by Devreese, arXiv:cond-mat/0004497) and was half of it in CuCl (whose measured phonon we took from memory), and holes, edges of d or f bands and compounds of Pb, Bi or Po weren't tested."}, "notes": ["Spin–orbit coupling is left out. Where the edge is made of the p, d or f levels of W, it can change a mass severalfold, and the other values change with the mass.", "Masses are in electron masses, at the polar phonons' energy from each band edge, and α is the Fröhlich coupling. The model leaves out short-range forces, which can trap a carrier whatever its α.", "The remaining notes are on the crystal's structure and ground state.", "With spin–orbit coupling a gap in r²SCAN is usually too narrow, so it needn't be nearer the real one than the gap without."], "caution": "Some of these results are doubtful; see the notes after them.", "values": {"electron_frohlich_coupling": null, "electron_polaron_binding_meV": null, "electron_polaron_mass_m_e": null, "hole_frohlich_coupling": null, "hole_polaron_binding_meV": null, "hole_polaron_mass_m_e": null, "mean_longitudinal_polar_phonon_meV": null}, "structure": {"cell": {"a": 3.796}, "sites": [["W", "1a", 0, 0, 0], ["O", "3d", 0.5, 0, 0]], "relaxed_in": "r²SCAN", "starting_structure": "a calculated one from the Materials Project"}, "ground_state": {"method": "r²SCAN", "program": "dft", "energy_above_hull_meV_per_atom": 45, "magnetic_order": "none"}, "notes_on_the_results": {"notes": ["A vibration at Γ is imaginary, at 306i cm⁻¹, so the crystal would distort. That vibration's kinetic energy is 79% O and 21% W.", "ε∞ is 7.83. What follows is for the undistorted crystal, and leaves out any vibration that stays imaginary with the long wave's own field. By the others, 1/ε∞ − 1/ε₀, as a mean over directions, is 0.157, which is over 1/ε∞, as it can be only in an unstable crystal. The longitudinal polar modes that screen most lie between 49 and 115 meV. Of all this, only ε∞ counts as a value.", "Electrons, at Γ: the conductivity mass is 0.28, and α uses ⟨√m⟩² = 0.38, over 3 bands. Summed over the polar modes, α is 1.23, and with a mean phonon of 87 meV the length √(ħ/2mω) is 10.7 Å. The polaron is bound by 109 meV, and its mass is 0.36. With the band's anisotropy, the coupling is taken to add to the polaron's mass as α = 1.42 would in a round band. By direction and band, the masses run from about 0.18 to 4.9 or more, so one mass stands for them only roughly. None of these numbers for the electrons counts as a value, since the crystal would distort.", "Holes, at R: the conductivity mass is 1.9, and α uses ⟨√m⟩² = 2.4, over 3 bands. Summed over the polar modes, α is 3.09, and with a mean phonon of 87 meV the length √(ħ/2mω) is 4.3 Å. The polaron is bound by 282 meV, and its mass is 4.1. With the band's anisotropy, the coupling is taken to add to the polaron's mass as α = 3.44 would in a round band. The bands' mixing, which is left out, would make the polaron heavier. By direction and band, the masses run from about 1.1 to 29 or more, so one mass stands for them only roughly. So heavy a carrier, with so short a length, may really be a small polaron, which this model doesn't describe. None of these numbers for the holes counts as a value, since the crystal would distort.", "With so narrow a calculated gap, ε∞ and a light band's mass can be far off, and the polarons' values with them.", "The remaining notes are on the crystal's structure and ground state.", "The crystal lies 45 meV per atom above another structure of this formula, a measured one (COD 2106293) in space group P-1.", "At its size, the gap in r²SCAN is typically 20 to 40% too narrow, by our tests, and can be under half the real one."]}, "run_times": {"this_property": ["r²SCAN DFPT Γ-point phonons, permittivity and Born charges with their ground state (4 atoms, 256 k-points, 256-point k-mesh for the density and further k-points of its own for the field's response): 15 s on 4 vCPUs (AMD EPYC).", "r²SCAN single point with band energies, 2 runs (4 atoms, 500 k-points, bands at 49 k-points): 4 to 5 s each on 4 vCPUs (AMD EPYC).", "Together these used 96 vCPU-seconds."]}}